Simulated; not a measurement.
{"formula": "SrTeO4", "space_group": "Pbcn", "property": "point defect", "of": {"defect": "Te vacancy"}, "method": {"name": "r²SCAN supercell at one k-point, searched from several starting structures in PBEsol, corrected for its size, and set against HSE06's band edges", "program": "VASP 6.6.1, with our DFT code for the band edges and the permittivity, and pydefect 0.10.1 for the correction", "known_error": "This sort of defect wasn't checked systematically, but donors' levels deeper than 0.1 eV were 0.4 eV from measured ones on average, and anion vacancies' 0.6 eV; formation energies were 0.5 eV off for Schottky and Frenkel pairs, nearly all in halides, and a like calculation of neutral oxygen vacancies was 0.8 eV off."}, "notes": ["Charges from +2 to −6 were calculated, in a supercell of 96 atoms whose images lie 11.2 Å apart. There, at one mean-value k-point, away from Γ, VASP relaxed 50 defect structures with PBEsol, and then, with r²SCAN, the best at each charge that the defect held. A relaxation stops, often at its first step in the second functional, once it is predicted to gain under 4 meV more in the first or 8 meV in the second, and that gain is counted. One that runs out of steps may have up to 50 meV left. The size correction (after Kumagai and Oba) uses a static permittivity of 7.2 to 12.7 by axis.", "Only the nearest neighbours are listed, so longer bonds may be left out.", "The remaining notes are on the crystal's structure and ground state.", "The gap in r²SCAN is typically 20 to 30% too narrow, by our tests."], "caution": "Some of these results are doubtful; see the notes after them.", "values": {"stable_charges": null, "transition_levels": null, "formation_energy_with_fermi_level_at_valence_band_top_eV": null, "formation_energy_with_fermi_level_in_mid_gap_eV": null}, "structure": {"cell": {"a": 5.6, "b": 13.15, "c": 5.03}, "sites": [["Sr", "4c", 0, 0.1664, 0.25], ["Te", "4c", 0, 0.4302, 0.25], ["O", "8d", 0.1874, 0.4577, 0.5724], ["O", "8d", 0.2143, 0.3333, 0.1314]], "relaxed_in": "r²SCAN", "starting_structure": "a measured one from the Crystallography Open Database"}, "ground_state": {"method": "r²SCAN", "program": "our DFT code", "energy_above_hull_meV_per_atom": 0, "magnetic_order": "none"}, "notes_on_the_results": {"notes": ["The band edges are HSE06's, by our DFT code, 4.3 eV apart. Aligned by the mean electrostatic potential, HSE06's valence-band top lies 0.85 eV below r²SCAN's, and its conduction-band bottom 0.35 eV above r²SCAN's, whose gap is 3.12 eV with the supercell's settings. These values leave out spin–orbit coupling, which hardly changes the ground state's gap. Unless it is said below, a deep level stays put while those edges move, so its depth changes by that edge's shift.", "The defect's levels aren't settled, since at a charge of −4 and −6 a run didn't finish or didn't settle.", "The study goes on without counting those runs of the defect, so none of the numbers below is settled. That leaves no calculated state at a charge of −6, though one there may be stable. It may lie far lower, so any formation energy below may be far too high, and any charge beyond those that were calculated is a guess. As the Fermi level rises through the gap, the defect's charge goes from +2 to +1, then 0, then −1, then −2, then −4. (+2/+1) lies 0.75 eV above the valence-band top and 3.57 eV below the conduction-band bottom. (+1/0) lies 1.66 eV above the valence-band top and 2.66 eV below the conduction-band bottom. (0/−1) lies 1.93 eV above the valence-band top and 2.39 eV below the conduction-band bottom. (−1/−2) lies 3.05 eV above the valence-band top and 1.27 eV below the conduction-band bottom. (−2/−4) lies 3.93 eV above the valence-band top and 0.39 eV below the conduction-band bottom. It takes more than one electron at once (negative U), and there the charge −3 lies 0.14 eV higher with its hole self-trapped (and its self-interaction taken out).", "At a charge of −4, one O atom nearby moves 1.6 Å, into the empty site, and then has 2 O at 1.42 to 1.46 Å. At a charge of −2, one O atom nearby moves 1.6 Å, into the empty site, and then has 2 O at 1.43 to 1.46 Å. At a charge of −1, with one unpaired electron and 81% of the atoms' spin on three O, one O atom nearby moves 2.1 Å, into the empty site, and then has 2 O at 1.38 to 1.46 Å. At a charge of 0, one O atom nearby moves 2.2 Å, into the empty site, and then has 2 O at 1.36 to 1.43 Å. At a charge of +1, with one unpaired electron and 99% of the atoms' spin on three O, one O atom nearby moves 2.0 Å, into the empty site, and then has 2 O at 1.37 Å, while one other O atom moves 1.2 Å, and 5 atoms have between them formed 3 O–O bonds of 1.36 to 1.48 Å.", "Formation energy, not settled: 7.51 eV with the Fermi level in mid-gap (5.34 eV at the valence-band top and 3.30 eV at the conduction-band bottom), under the conditions of growth that favour the defect most, with a chemical potential, counted from the element at 0 K, of −1.57 eV for Te, in equilibrium with O₂ gas at 1000 K and 1 bar and solid Sr₃TeO₆ from the Materials Project. Under the conditions that favour it least, it costs 0.45 eV more.", "At a charge of 0 the defect can capture an electron from the conduction-band bottom, which frees 2.39 eV. Its luminescence isn't settled, since its levels aren't, so these numbers are only for information. The atoms then move, by 4.5 amu^½ Å in mass-weighted distance, and give 1.35 eV to phonons, so the emission peaks at 1.04 eV. Of that relaxation, 0.36 eV is the correction for the cell's size, mostly for the ions' polarisation beyond it. The motion and its forces are only those within the cell. By the forces that set off that motion, the phonons' mean energy is 50 meV, and so the Huang–Rhys factor is 27. That makes the band 0.61 eV wide at half its height in the cold, and 0.71 eV at 300 K. The two states' parabolas cross 0.20 eV up, which is the classical barrier to capture without light. Any error in HSE06's gap passes into these energies.", "At a charge of +2, −2, −4 and −6 at least one starting structure didn't settle, or rearranged the whole cell, and is left out. At a charge of −4 or above, the vacancy's holes can bond the anions around it in many ways. So further starting structures brought those anions together, or moved one towards the empty site. The most promising new structures, if any, were also relaxed in r²SCAN, and count where it finds them clearly lower. A still lower one isn't ruled out."]}, "run_times": {"this_property": ["Our DFT code, r²SCAN single point (24 atoms, 24 k-points): 13 s on 4 vCPUs (Intel Xeon 6975P-C).", "Our DFT code, HSE06 single point with band energies (24 atoms, 18 k-points, bands at 1 k-point): 83 s on 16 vCPUs (AMD EPYC).", "Our DFT code, r²SCAN single point with band energies (24 atoms, 64 k-points, bands at 4 k-points): 21 s on 4 vCPUs (AMD EPYC).", "Our DFT code, r²SCAN DFPT Γ-point phonons, permittivity and Born charges with their ground state (24 atoms, 24 k-points, further k-points of its own for the field's response): 5.6 min on 4 vCPUs (Intel Xeon Platinum 8259CL).", "pydefect, finite-size charge corrections, 43 runs: 2 to 6 s each on 4 vCPUs (AMD EPYC), summing to 1.8 min.", "Its runs, timed or not, include those on the perfect crystal, and any on an element, but not those behind its hull of competing phases."]}}